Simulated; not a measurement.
{"formula": "Fr3KCl4", "space_group": "Cmmm", "property": "spin–orbit splittings at the band edges", "method": {"name": "r²SCAN with spin–orbit coupling", "program": "dft", "known_error": "In our tests on 11 semiconductors with no atom heavier than tellurium, r²SCAN's split-off energies were typically 5% under the measured ones (in Carrier and Wei, arXiv:cond-mat/0403409), while its gaps are usually too narrow, and its spin splittings have had only one test against measurement (Sakano et al., arXiv:1205.3005)."}, "notes": ["The bands, and so the gap, were made self-consistent with spin–orbit coupling, with no atom moved.", "The crystal has an inversion, which with time reversal keeps every level twofold, so no band's spins are split.", "Coordinates of k are in the reciprocal axes of the conventional cell.", "The remaining notes are on the crystal's structure and ground state.", "Nearly all the compounds of Fr from which the hull is built are copies of like elements' compounds, so a missing competing phase is likelier than usual.", "The gap of a halide in r²SCAN+rVV10 is typically 25 to 35% too narrow, by our tests.", "With spin–orbit coupling a gap in r²SCAN+rVV10 is usually too narrow, so it needn't be nearer the real one than the gap without."], "values": {"r²SCAN_gap_without_the_coupling_eV": 4.8, "r²SCAN_gap_with_the_coupling_eV": 4.57, "valence_top_at": "zone-boundary point k = (0, 1, 0.5)", "conduction_bottom_at": "Γ", "valence_split_off_energy_eV": 0.58, "valence_spin_splitting_meV": 0, "valence_spin_splitting_coefficient_α_eV_Å": 0, "conduction_spin_splitting_meV": 0, "conduction_spin_splitting_coefficient_α_eV_Å": 0}, "structure": {"cell": {"a": 9.797, "b": 13.759, "c": 4.837}, "sites": [["Fr", "2a", 0, 0, 0], ["Fr", "4f", 0.25, 0.25, 0.5], ["K", "2b", 0.5, 0, 0], ["Cl", "4h", 0.2724, 0, 0.5], ["Cl", "4i", 0, 0.264, 0]], "relaxed_in": "r²SCAN+rVV10", "starting_structure": "a guess, made by putting other elements into another crystal's structure, with its cell estimated from like compounds, by learned potentials and a fit to DFT's volumes"}, "ground_state": {"method": "r²SCAN+rVV10", "program": "dft", "energy_above_hull_meV_per_atom": 60, "magnetic_order": "none"}, "notes_on_the_results": {"notes": ["Without the coupling, the valence edge at the zone-boundary point k = (0, 1, 0.5) has three levels within 68 meV. With it, the second pair of levels there lies 36 meV lower than the first, and the third 597 meV lower. That fits one threefold level which the crystal field has split, with a split-off energy of 576 meV, though the levels' orbitals weren't examined.", "Without the coupling, the conduction edge isn't a threefold level that lies clear of the other bands, so it gets no split-off energy."]}, "run_times": {"this_property": ["r²SCAN single point, 2 runs (8 atoms): 10 s (32 k-points) and 19 s (120 k-points) on 4 vCPUs (Intel Xeon).", "r²SCAN single point with band energies, 4 runs (8 atoms, 32 k-points): from 11 s (bands at 5 k-points) to 26 s (bands at 59 k-points) on 4 vCPUs (Intel Xeon), summing to 66 s.", "r²SCAN+SOC single point with band energies (8 atoms, 32 k-points, with a search for the band edges over many further k-points): 4.0 min on 16 vCPUs (Intel Xeon).", "Together these used 71 vCPU-minutes."]}}